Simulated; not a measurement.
{"formula": "La2FeSi", "space_group": "R3m", "property": "orbital make-up of the electronic states", "method": {"name": "r²SCAN+rVV10, with Löwdin's projections of the states", "program": "our DFT code", "known_error": "In our tests on 61 crystals, our DFT code and VASP agreed within 0.05 eV on a centre and 1 point on a share nine times in ten, but another choice of orbitals often changes a share by 10 to 60% of itself, and typically moves a centre by 0.1 eV, or by 0.3 for an early metal's d and 0.7 for a metal's p."}, "notes": ["Our DFT code projects the states on free atoms' orbitals, made orthogonal by Löwdin's method, and our own script averages over energy, so counts and shares are approximate.", "A shell's centre is the mean energy of the middle 80% of its filled states, over all its element's atoms, and its marks are the means around their 10% and 90% points. Its count includes its share of the bonds, so a formally empty shell has one too.", "Energies are from the Fermi level, and states are counted down to −12 eV, or −17 for La 5d and Si 3p. A shell may have gaps between its marks, so its centre is a mean and needn't be a level. Weight in a distant band can pull a mark far out, and the centre too.", "Densities of states are of both spins, and are converged to about 5%, except beside narrow peaks and in dips. Those at the Fermi level are averaged over about 0.1 eV, so beside a steep edge they take in its tail.", "The rest of the states lies in shells that aren't named, such as most elements' outer s, or in no orbital, as between the atoms. Most metals' empty p shells aren't projected on, so their neighbours' counts and shares take in part of that weight.", "The d shell of La is wide enough to take in part of the neighbours' states, so its weight in the filled states and at the Fermi level can be too high.", "The f shell of La is empty in the free atom, so its count is mixed in from other states, and its weight in the filled states and at the Fermi level depends much on the projection.", "The remaining notes are on the crystal's structure and ground state.", "r²SCAN puts the magnetic metals Cr, Fe and Co too low in energy beside many of their compounds, so one that has been made can seem unstable, most of all where that element is among its competing phases.", "r²SCAN+rVV10 can give a metal moments that are too large, or that the real one lacks, and can choose the wrong order."], "structure": {"cell": {"a": 4.127, "c": 22.972}, "sites": [["La", "3a", 0, 0, 0], ["La", "3a", 0, 0, 0.1748], ["Fe", "3a", 0, 0, 0.4195], ["Si", "3a", 0, 0, 0.7553]], "relaxed_in": "r²SCAN+rVV10", "starting_structure": "a calculated one from the Alexandria database"}, "values": {"filled_shells": {"La 5d": {"electrons_per_atom": 2.2, "centre_eV": -1.61, "lower_mark_eV": -5.1, "upper_mark_eV": -0.3}, "La 4f": {"electrons_per_atom": 0.1, "centre_eV": -1.38, "lower_mark_eV": -4.0, "upper_mark_eV": -0.2}, "Fe 3d": {"electrons_per_atom": 6.7, "centre_eV": -2.39, "lower_mark_eV": -3.8, "upper_mark_eV": -0.6}, "Si 3p": {"electrons_per_atom": 3.0, "centre_eV": -2.62, "lower_mark_eV": -4.2, "upper_mark_eV": -0.8}}, "states_at_the_fermi_level_per_eV_per_atom": 0.7, "mean_states_per_eV_per_atom_in_ranges_from_the_fermi_level": {"−1.5 to 0 eV": 1.04, "−0.3 to 0 eV": 0.83, "0 to 0.3 eV": 0.77, "0 to 1.5 eV": 1.25}, "shares_at_the_fermi_level_percent": {"La 5d": 51, "Fe 3d": 27, "Si 3p": 8, "La 4f": 5, "the rest": 9}, "states_at_the_fermi_level_per_eV_per_atom_of_its_element": {"La 5d": 0.71, "La 4f": 0.071, "Fe 3d": 0.76, "Si 3p": 0.21}}, "ground_state": {"method": "r²SCAN+rVV10", "program": "our DFT code", "energy_above_hull_meV_per_atom": 169, "magnetic_order": "antiferromagnetic"}, "notes_on_the_results": {"notes": ["Within 1.5 eV of the Fermi level the density of states, per eV and atom and averaged over about 0.1 eV, is highest (2.00) at +0.55 eV. It stays above half of that from +0.28 to +1.03 eV. Within 1.5 eV of the Fermi level it is lowest (0.62) at −0.10 eV."]}, "run_times": {"this_property": ["Our DFT code, r²SCAN+rVV10 single point with density of states (8 atoms, 10×10×10 k-mesh, 18×18×18 k-mesh for the density of states, spin-polarised): 4.9 min on 16 vCPUs (AMD EPYC)."]}}